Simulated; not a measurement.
{"formula": "Cs2Ag2Br5", "space_group": "P4/mmm", "property": "orbital make-up of the electronic states", "method": {"name": "r²SCAN+rVV10, with Löwdin's projections of the states", "program": "our DFT code", "known_error": "In our tests on 61 crystals, our DFT code and VASP agreed within 0.05 eV on a centre and 1 point on a share nine times in ten, but another choice of orbitals often changes a share by 10 to 60% of itself, and typically moves a centre by 0.1 eV, or by 0.3 for an early metal's d and 0.7 for a metal's p."}, "notes": ["Our DFT code projects the states on free atoms' orbitals, made orthogonal by Löwdin's method, and our own script averages over energy, so counts and shares are approximate.", "A shell's centre is the mean energy of the middle 80% of its filled states, over all its element's atoms, and its marks are the means around their 10% and 90% points. Its count includes its share of the bonds, so a formally empty shell has one too.", "Energies are from the Fermi level, and states are counted down to −12 eV, or −17 for Cs 5p and Br 4p. A shell may have gaps between its marks, so its centre is a mean and needn't be a level. Weight in a distant band can pull a mark far out, and the centre too.", "Densities of states are of both spins, and are converged to about 5%, except beside narrow peaks and in dips. Those at the Fermi level are averaged over about 0.1 eV, so beside a steep edge they take in its tail.", "The empty d shell of Cs isn't projected on, though those of Ca, Sr and Ba are. So the other atoms' figures take in part of that weight, and can read up to about a fifth higher than they would beside one of those three.", "The rest of the states lies in shells that aren't named, such as most elements' outer s, or in no orbital, as between the atoms. Most metals' empty p shells aren't projected on, so their neighbours' counts and shares take in part of that weight.", "These states are calculated without spin–orbit coupling, which would split Br 4p and Cs 5p."], "caution": "The crystal's structure or ground state is in some doubt; see the notes after the results.", "structure": {"cell": {"a": 5.311, "c": 10.914}, "sites": [["Cs", "1a", 0, 0, 0], ["Cs", "1b", 0, 0, 0.5], ["Ag", "2h", 0.5, 0.5, 0.2533], ["Br", "1c", 0.5, 0.5, 0], ["Br", "4i", 0, 0.5, 0.277]], "relaxed_in": "r²SCAN+rVV10", "starting_structure": "a calculated one from the Alexandria database"}, "values": {"filled_shells": {"Cs 5p": {"electrons_per_atom": 6.0, "centre_eV": -7.18, "lower_mark_eV": -7.3, "upper_mark_eV": -7.0}, "Ag 4d": {"electrons_per_atom": 9.7, "centre_eV": -3.16, "lower_mark_eV": -4.3, "upper_mark_eV": -1.4}, "Br 4p": {"electrons_per_atom": 5.6, "centre_eV": -1.94, "lower_mark_eV": -4.2, "upper_mark_eV": -0.7}}, "states_at_the_fermi_level_per_eV_per_atom": 0.22, "mean_states_per_eV_per_atom_in_ranges_from_the_fermi_level": {"−1.5 to 0 eV": 1.14, "−0.3 to 0 eV": 0.47, "0 to 0.3 eV": 0.14, "0 to 1.5 eV": 0.074}, "shares_at_the_fermi_level_percent": {"Br 4p": 66, "Ag 4d": 30, "the rest": 4}, "states_at_the_fermi_level_per_eV_per_atom_of_its_element": {"Ag 4d": 0.3, "Br 4p": 0.27}}, "ground_state": {"method": "r²SCAN+rVV10", "program": "our DFT code", "energy_above_hull_meV_per_atom": 29, "magnetic_order": "none"}, "notes_on_the_results": {"notes": ["Within 1.5 eV of the Fermi level the density of states, per eV and atom and averaged over about 0.1 eV, is highest (2.37) at −1.40 eV. It stays above half of that from −1.93 to −0.88 eV, which reaches beyond those 1.5 eV. Within 1.5 eV of the Fermi level it is lowest (0.000) at the upper end of that range.", "The remaining notes are on the crystal's structure and ground state.", "By the formula's charges, there are holes on its Ag or its anions, which r²SCAN+rVV10 may spread too far. So the real crystal may have moments or a gap, as most other salts with such holes do in our calculations."]}, "run_times": {"this_property": ["Our DFT code, r²SCAN+rVV10 single point with density of states (9 atoms, 196 k-points, 1,014-point k-mesh for the density of states): 18 s on 16 vCPUs (Intel Xeon)."]}}